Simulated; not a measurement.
{"formula": "MgRhPd6", "space_group": "P4/mmm", "property": "magnetic ground state among collinear orders", "method": {"name": "r²SCAN", "program": "dft", "known_error": "On metals with no moment on V to Ni or in an f shell in our tests, it told rightly whether a magnet has a net moment or is an antiferromagnet in 4 of 7, gave moments to 7 of 18 that have no magnetic order, and made weak magnets' moments several times too large. Its competing phases and elements may have used any of our builds. Put on one zero, their energies agreed within 0.13 meV per atom in nine of ten, but about one magnetic run in fifty ended in another state."}, "notes": ["The moments are spins alone, and a site's is that within a sphere whose radius is about 0.4 of its atom's shortest bond.", "A label such as Pd1 counts that element's sites, in the structure's order.", "r²SCAN can give a metal moments that are too large, or that the real one lacks, and can choose the wrong order."], "caution": "Some of these results are doubtful; see the notes after them.", "structure": {"cell": {"a": 3.899, "c": 7.866}, "sites": [["Mg", "1a", 0, 0, 0], ["Rh", "1b", 0, 0, 0.5], ["Pd", "1c", 0.5, 0.5, 0], ["Pd", "1d", 0.5, 0.5, 0.5], ["Pd", "4i", 0, 0.5, 0.2532]], "relaxed_in": "r²SCAN", "starting_structure": "a calculated one from the Alexandria database"}, "values": {"magnetic_order": "ferromagnetic", "kind_of_order_is_decided_in_this_method": true, "net_moment_μB_per_formula_unit": 2.63, "magnetisation_T": 0.26, "site_moments_μB": {"Rh": 1.15, "Pd1": 0.17, "Pd2": 0.32, "Pd3": 0.29}, "spin_polarisation_at_fermi_level_percent": -51, "list_of_orders": [{"order": "parallel spins", "energy_meV_per_magnetic_atom": 0}, {"order": "spins opposed in none of the Rh–Rh pairs at 3.91 Å and half at 7.84 Å", "energy_meV_per_magnetic_atom": 10.5}, {"order": "spins opposed in none of the Rh–Rh pairs at 3.91 Å and all at 7.84 Å", "energy_meV_per_magnetic_atom": 25}, {"order": "spins opposed in half of the Rh–Rh pairs at 3.91 Å and all at 7.84 Å", "energy_meV_per_magnetic_atom": 111}, {"order": "spins opposed in all of the Rh–Rh pairs at 3.91 Å and none at 7.84 Å", "energy_meV_per_magnetic_atom": 139}]}, "ground_state": {"method": "r²SCAN", "program": "dft", "energy_above_hull_meV_per_atom": 53}, "notes_on_the_results": {"notes": ["By their coarse meshes of k-points, the list's energies can be several meV off.", "The polarisation is averaged over about 0.1 eV, and is negative since it favours the minority spin.", "This is the lowest state found from nine collinear starts. The list's distances and energies, per Rh, are from rougher runs with fewer k-points, on the structure relaxed from parallel spins. With the full k-points, and relaxed only where that promised a gain, the best other state of short period (spins opposed in none of the pairs at 3.91 Å and all at 7.84 Å) lies 35 meV per Rh higher. An order that turns over less often, as with two layers up and two down, or unevenly, as with one spin in four, lies closer to parallel spins, at +18.8 meV per Rh with the full k-points, but isn't counted as the best other state. The list leaves out further states, from +131 up.", "The ground state leaves out spin–orbit coupling, which is strong on Rh, and can change or remove the moments, and with them the order and any gap."]}}